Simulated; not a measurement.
{"material": "amorphous SiO₂/largely crystalline HfO₂ with an oxide layer of 75% Lu and 25% Zr", "family": "dipole layers between amorphous silica and largely crystalline hafnia", "design": {"dopant": "Lu", "codopant": "Zr", "share": 25}, "added_cations_1e14_per_cm2": {"Lu": 5.44, "Zr": 1.81}, "method": "Learned potentials made this structure. NEP89 quenched the two films, and PET-MAD relaxed them, and then, with every mass set to 25 u, melted the middle of the stack at 5000 K, held it at 3200 K for 4.5 ps, cooled it to 1400 K in 9 ps and then to 100 K, and relaxed it. r²SCAN at 500 eV (PAW, Γ point, dipole correction) then relaxed it for up to 12 steps, towards 0.12 eV/Å. Atoms tagged 0 stayed where the potentials put them, and those tagged 2 moved as one body. The undoped stacks' and crystalline oxides' values were calculated beforehand in the DFT code, with the same PAW files. A threshold shift is the vacuum step of a blank, which is the same stack with a layer of HfO₂, less this stack's.", "check_against_measurements": "This method missed its check: for six elements, differences between mean shifts were 0.32 V off, where 0.25 was allowed and predicting no change gives 0.44. That supports a large change's direction, and not its size. The other quantities are unchecked. No measured shift was compared for Lu. No measured shift was compared for Zr.", "limits": "There is no silicon channel, gate metal or fixed charge, and the layer was put at the interface by hand. The potentials have no explicit long-range electrostatics. PET-MAD's energies favour large dipoles more than r²SCAN's do, so it probably exaggerates differences between layers. The slab's free faces can set its gap. The melt's height is fixed by an assumed volume for each oxide, which the added thickness mostly repeats.", "note": "This is one small glass. Its step scatters from glass to glass by 0.6 to 1.2 V, depending on the layer, so only the mean of many is a prediction. A state's shares are as the DFT code divides it among the atoms, and another division would give other shares.", "zero_of_the_shifts": "The blank only adds HfO₂ to HfO₂, which should shift nothing, yet its vacuum step lies 0.26 ± 0.05 V from that of the stack with no layer, for an unknown cause. So the zero of these shifts is unsure by about that much, and those from the blank were mostly more negative than the measured ones. This layer's mean shift is negative from the blank and positive from the stack with no layer, so the calculation doesn't show which way it moves a threshold.", "threshold_shift_of_all_cells_V": {"mean": -0.255, "standard_error": 0.071, "cells": 127, "mean_from_the_stack_with_no_layer": 0.009}, "r2SCAN": {"vacuum_step_hafnia_less_silica_eV": -1.296, "slab_gap_eV": 4.12, "highest_filled_state_shares": {"Si": 0.03, "O": 0.9, "Hf": 0.0, "Lu": 0.07, "Zr": 0.0}, "lowest_empty_state_shares": {"Si": 0.01, "O": 0.41, "Hf": 0.57, "Lu": 0.0, "Zr": 0.01}, "threshold_shift_V": -0.845, "largest_force_left_eV_per_angstrom": 0.089, "dopants": {"Lu": {"effective_coordination_number": 5.13, "oxygen_bond_angstrom": 2.214, "share_of_its_oxygens_on_Si": 0.4, "share_of_its_oxygens_on_Hf": 0.52}, "Zr": {"effective_coordination_number": 5.24, "oxygen_bond_angstrom": 2.1, "share_of_its_oxygens_on_Si": 0.42, "share_of_its_oxygens_on_Hf": 0.42}}, "Si_O_Si_bridges": 38, "oxygens_on_one_Si": 20, "O_O_bonds": 0}, "structure_from_the_learned_potentials": {"cell_angstrom": [10.5, 10.5, 29.0], "elements": "Si Si O O O Si O Si Si O O Si O O Si O O O O O O Si O O Si Si Si Si O O O Si O O O O Si O Si O O O O O Si O O O Si O O Si O Si O O Si O O O Si O Si O O O O O Si O Si O Hf O Hf O O O O O O O O O Hf Hf Hf Hf O O O O O O O Hf Hf Hf O O O O O Hf Hf O O O O Hf O Hf O O O Hf O Hf Hf O Hf O O Hf O O O O Hf Hf Hf O Hf O O O O O Hf O Hf O O O Lu O O O Lu Lu Lu O O Zr O O O O O O O Lu O Zr Lu", "tags": "110100111011100001001011010000100110001000000011011111000101111100111011111111111121212121222112112221222221222212122122121212212121112121111222111111111111111111111", "positions_angstrom": [[8.621, 1.81, 16.765], [5.696, 7.529, 9.388], [6.332, 1.3, 5.099], [2.866, 2.414, 10.08], [5.314, 8.679, 8.306], [4.929, 1.329, 5.952], [4.906, 1.651, 11.625], [7.551, 3.725, 10.348], [9.648, 9.935, 12.693], [9.841, 3.925, 6.826], [4.377, 4.943, 19.549], [4.342, 10.373, 16.494], [0.856, 3.507, 11.41], [1.359, 10.039, 5.345], [8.41, 9.022, 7.293], [3.289, 8.158, 5.526], [5.456, 6.79, 6.322], [4.381, 5.318, 12.631], [3.045, 9.826, 7.538], [9.927, 9.384, 6.864], [4.409, 6.667, 9.942], [8.284, 3.799, 7.287], [2.561, 0.641, 12.062], [0.472, 9.017, 13.048], [10.483, 0.13, 5.99], [8.469, 5.981, 11.926], [7.74, 1.018, 5.873], [6.879, 6.454, 7.016], [4.402, 2.863, 6.032], [0.426, 1.409, 6.861], [8.68, 7.088, 10.729], [3.821, 6.833, 6.305], [3.861, 0.31, 5.262], [7.683, 10.144, 18.49], [6.239, 3.394, 12.989], [8.003, 7.577, 6.688], [0.567, 2.962, 7.252], [3.082, 6.84, 7.783], [6.392, 1.977, 12.154], [7.867, 2.301, 6.86], [8.279, 9.181, 8.885], [9.19, 0.723, 5.119], [6.716, 6.516, 8.636], [3.444, 5.372, 5.678], [4.472, 10.071, 8.312], [1.948, 3.514, 6.678], [4.684, 6.708, 14.896], [4.071, 0.004, 9.828], [2.856, 9.693, 5.908], [8.582, 4.497, 11.316], [6.066, 4.408, 10.611], [3.378, 5.755, 8.972], [6.46, 8.297, 10.635], [5.794, 4.735, 12.201], [8.104, 3.951, 8.879], [0.556, 2.949, 8.87], [3.469, 4.04, 6.628], [9.473, 6.19, 13.101], [7.447, 10.14, 6.655], [2.955, 9.665, 16.038], [5.624, 3.981, 19.166], [9.962, 0.973, 12.886], [1.597, 3.496, 10.028], [8.515, 9.227, 13.646], [3.98, 4.497, 8.133], [5.157, 0.792, 7.486], [2.159, 5.052, 9.75], [7.371, 2.198, 10.855], [3.568, 1.174, 10.872], [7.414, 4.981, 6.592], [8.148, 8.577, 10.389], [6.84, 6.045, 12.472], [7.917, 1.19, 19.811], [9.299, 8.059, 20.294], [7.922, 6.687, 19.746], [5.896, 0.25, 20.121], [3.248, 4.482, 16.324], [7.316, 7.67, 18.09], [4.67, 1.179, 15.588], [9.324, 2.713, 20.243], [5.926, 2.794, 20.269], [8.841, 3.188, 15.973], [2.386, 9.599, 23.893], [0.784, 3.788, 18.373], [2.384, 2.914, 22.367], [2.758, 4.014, 18.256], [5.883, 8.163, 22.373], [3.186, 2.593, 15.464], [4.134, 6.76, 21.887], [4.654, 7.612, 17.977], [9.385, 9.595, 23.898], [7.633, 9.282, 22.08], [2.383, 1.538, 23.84], [9.732, 0.258, 19.928], [1.805, 1.165, 14.821], [4.136, 0.249, 23.465], [0.526, 9.162, 19.75], [5.936, 9.23, 18.733], [2.384, 6.789, 23.842], [0.634, 9.282, 22.077], [0.637, 6.761, 21.886], [4.729, 2.93, 18.231], [0.634, 4.032, 22.074], [5.884, 2.915, 22.367], [7.635, 0.248, 23.466], [2.382, 4.347, 23.894], [7.632, 6.762, 21.887], [2.529, 2.57, 20.026], [4.133, 1.511, 21.883], [7.634, 5.498, 23.466], [0.636, 1.51, 21.882], [9.384, 2.914, 22.367], [1.492, 0.174, 18.76], [5.885, 4.343, 23.896], [5.836, 7.834, 20.241], [4.134, 5.498, 23.468], [7.635, 1.51, 21.883], [1.232, 0.249, 16.626], [0.635, 5.498, 23.465], [9.385, 6.785, 23.84], [0.507, 2.003, 19.374], [4.134, 4.033, 22.079], [9.322, 6.117, 16.205], [9.384, 8.164, 22.371], [2.373, 2.088, 17.189], [4.137, 9.285, 22.076], [9.384, 1.534, 23.836], [6.914, 4.894, 18.984], [2.385, 8.165, 22.37], [3.813, 6.925, 19.65], [0.635, 0.249, 23.463], [9.276, 5.678, 18.748], [4.321, 1.453, 19.694], [4.31, 0.083, 18.152], [5.884, 9.592, 23.901], [1.356, 6.566, 15.382], [9.385, 4.345, 23.894], [2.388, 8.27, 20.226], [5.951, 7.123, 16.344], [5.071, 9.349, 13.707], [8.264, 4.719, 17.137], [5.885, 1.533, 23.834], [7.635, 4.033, 22.077], [5.881, 6.784, 23.842], [9.938, 7.531, 14.536], [2.421, 3.722, 13.977], [2.907, 7.506, 13.178], [7.737, 2.326, 18.066], [2.482, 9.54, 13.662], [4.985, 7.468, 12.808], [1.109, 2.174, 12.91], [7.519, 8.089, 15.485], [8.948, 9.667, 11.225], [6.822, 10.004, 14.52], [6.561, 5.284, 16.414], [6.959, 0.899, 13.151], [8.018, 0.524, 15.977], [0.017, 9.478, 15.772], [2.35, 5.995, 18.611], [10.075, 1.314, 17.418], [5.677, 9.432, 16.464], [0.526, 6.259, 17.505], [0.131, 8.275, 18.048], [2.882, 5.766, 14.416], [8.776, 9.075, 17.028]]}, "structure_after_r2SCAN": {"cell_angstrom": [10.5, 10.5, 29.0], "elements": "Si Si O O O Si O Si Si O O Si O O Si O O O O O O Si O O Si Si Si Si O O O Si O O O O Si O Si O O O O O Si O O O Si O O Si O Si O O Si O O O Si O Si O O O O O Si O Si O Hf O Hf O O O O O O O O O Hf Hf Hf Hf O O O O O O O Hf Hf Hf O O O O O Hf Hf O O O O Hf O Hf O O O Hf O Hf Hf O Hf O O Hf O O O O Hf Hf Hf O Hf O O O O O Hf O Hf O O O Lu O O O Lu Lu Lu O O Zr O O O O O O O Lu O Zr Lu", "tags": "110100111011100001001011010000100110001000000011011111000101111100111011111111111121212121222112112221222221222212122122121212212121112121111222111111111111111111111", "positions_angstrom": [[8.713, 1.833, 16.848], [5.706, 7.531, 9.392], [6.332, 1.3, 5.099], [2.886, 2.416, 10.067], [5.314, 8.679, 8.306], [4.929, 1.329, 5.952], [4.954, 1.689, 11.614], [7.595, 3.759, 10.368], [9.711, 9.969, 12.698], [9.841, 3.925, 6.826], [4.498, 4.948, 19.634], [4.451, 10.405, 16.575], [0.897, 3.51, 11.42], [1.359, 10.039, 5.345], [8.41, 9.022, 7.293], [3.289, 8.158, 5.526], [5.456, 6.79, 6.322], [4.449, 5.371, 12.673], [3.045, 9.826, 7.538], [9.927, 9.384, 6.864], [4.417, 6.665, 9.931], [8.284, 3.799, 7.287], [2.624, 0.678, 12.086], [0.548, 9.069, 13.058], [10.483, 0.13, 5.99], [8.526, 6.018, 11.937], [7.74, 1.018, 5.873], [6.879, 6.454, 7.016], [4.402, 2.863, 6.032], [0.426, 1.409, 6.861], [8.711, 7.116, 10.737], [3.821, 6.833, 6.305], [3.861, 0.31, 5.262], [7.82, 10.128, 18.587], [6.271, 3.427, 13.021], [8.003, 7.577, 6.688], [0.567, 2.962, 7.252], [3.082, 6.84, 7.783], [6.43, 2.011, 12.184], [7.867, 2.301, 6.86], [8.279, 9.181, 8.885], [9.19, 0.723, 5.119], [6.716, 6.516, 8.636], [3.444, 5.372, 5.678], [4.472, 10.071, 8.312], [1.948, 3.514, 6.678], [4.78, 6.751, 14.948], [4.09, 0.016, 9.832], [2.856, 9.693, 5.908], [8.643, 4.543, 11.31], [6.121, 4.459, 10.646], [3.379, 5.757, 8.971], [6.477, 8.303, 10.64], [5.854, 4.777, 12.233], [8.104, 3.951, 8.879], [0.556, 2.949, 8.87], [3.469, 4.04, 6.628], [9.529, 6.244, 13.115], [7.447, 10.14, 6.655], [3.068, 9.701, 16.108], [5.746, 3.986, 19.248], [10.022, 1.01, 12.874], [1.609, 3.489, 10.022], [8.609, 9.283, 13.7], [3.98, 4.497, 8.133], [5.157, 0.792, 7.486], [2.161, 5.048, 9.743], [7.417, 2.239, 10.895], [3.611, 1.199, 10.872], [7.414, 4.981, 6.592], [8.166, 8.596, 10.396], [6.911, 6.073, 12.508], [8.049, 1.179, 19.9], [9.424, 8.057, 20.384], [8.046, 6.702, 19.82], [6.014, 0.255, 20.205], [3.377, 4.502, 16.38], [7.431, 7.673, 18.157], [4.77, 1.217, 15.676], [9.459, 2.711, 20.319], [6.042, 2.808, 20.357], [8.917, 3.22, 16.061], [2.52, 9.581, 23.982], [0.92, 3.826, 18.448], [2.518, 2.897, 22.456], [2.894, 4.03, 18.316], [6.017, 8.146, 22.462], [3.294, 2.632, 15.51], [4.268, 6.742, 21.976], [4.773, 7.634, 18.059], [9.519, 9.577, 23.986], [7.768, 9.264, 22.169], [2.517, 1.521, 23.928], [9.872, 0.266, 20.001], [1.906, 1.191, 14.858], [4.27, 0.231, 23.553], [0.656, 9.166, 19.821], [6.059, 9.244, 18.815], [2.518, 6.771, 23.931], [0.768, 9.264, 22.166], [0.771, 6.743, 21.975], [4.858, 2.936, 18.308], [0.768, 4.014, 22.163], [6.018, 2.898, 22.456], [7.769, 0.23, 23.554], [2.516, 4.329, 23.982], [7.766, 6.744, 21.975], [2.65, 2.556, 20.092], [4.267, 1.493, 21.972], [7.769, 5.481, 23.555], [0.771, 1.492, 21.97], [9.518, 2.896, 22.456], [1.603, 0.178, 18.798], [6.02, 4.325, 23.985], [5.972, 7.839, 20.322], [4.268, 5.481, 23.557], [7.77, 1.492, 21.971], [1.335, 0.283, 16.673], [0.769, 5.48, 23.554], [9.519, 6.768, 23.929], [0.63, 2.023, 19.424], [4.269, 4.015, 22.168], [9.409, 6.181, 16.266], [9.518, 8.146, 22.46], [2.484, 2.126, 17.227], [4.271, 9.267, 22.165], [9.518, 1.516, 23.924], [7.028, 4.905, 19.059], [2.519, 8.147, 22.459], [3.938, 6.929, 19.719], [0.769, 0.231, 23.552], [9.384, 5.694, 18.803], [4.444, 1.461, 19.776], [4.422, 0.108, 18.23], [6.018, 9.575, 23.99], [1.437, 6.574, 15.43], [9.519, 4.327, 23.983], [2.521, 8.276, 20.317], [6.039, 7.163, 16.404], [5.168, 9.384, 13.776], [8.351, 4.778, 17.19], [6.019, 1.515, 23.923], [7.769, 4.015, 22.166], [6.016, 6.766, 23.931], [10.031, 7.557, 14.574], [2.493, 3.774, 14.04], [2.99, 7.561, 13.24], [7.836, 2.297, 18.164], [2.556, 9.6, 13.704], [5.065, 7.521, 12.857], [1.169, 2.225, 12.961], [7.608, 8.122, 15.539], [8.966, 9.679, 11.249], [6.926, 10.047, 14.582], [6.64, 5.324, 16.486], [6.987, 0.939, 13.199], [8.127, 0.545, 16.051], [0.14, 9.479, 15.84], [2.488, 6.013, 18.659], [10.189, 1.358, 17.471], [5.787, 9.466, 16.539], [0.643, 6.256, 17.568], [0.24, 8.266, 18.142], [2.978, 5.804, 14.47], [8.886, 9.064, 17.096]]}, "run_times": ["melt and quench of 2 cells with the learned potential PET-MAD, 64 runs (165 atoms): 2,137 to 4,841 s each on 4 vCPUs (AMD EPYC, Intel Xeon).", "r²SCAN relaxation, 127 runs (165 atoms): 140 to 736 s each on 16 vCPUs (AMD EPYC, Intel Xeon).", "HSE06 single point, 4 runs (165 atoms): 404 to 910 s each on 16 vCPUs (AMD EPYC, Intel Xeon)."]}